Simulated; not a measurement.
{"material": "amorphous Nb₀.₉Zr₀.₁O₂.₄₅ on GaSb", "family": "amorphous insulators on silicon, germanium and other cubic channels", "design": {"channel": "GaSb", "host": "Nb", "guest": "Zr", "share": 0.1, "nitrogen": 0}, "what": "one periodic stack of amorphous Nb₀.₉Zr₀.₁O₂.₄₅ and GaSb(001), with two interfaces", "formula": "Ga48Nb38Zr4O115Sb40", "method": "A stack is periodic, with two abrupt interfaces on GaSb(001), and has no native oxide, interlayer, hydrogen or fixed charge. Both of the channel's faces end in Ga. The insulator has just enough extra anions to take the electrons of the faces' cut bonds. The insulator was melted and quenched between the faces by the learned potential PET-MAD, with every mass set to 25 u, under restraints that keep the channel whole, its back bonds free of anions, the anions apart and the film unpolarised. Then r²SCAN relaxed it for up to about eight steps at one k-point, with the channel's inner planes held, and lined up the two sides by the potentials at their atoms. The insulator's edges are medians over 6 cells of the glass alone, which PET-MAD quenched and r²SCAN relaxed. They are from PBE0 with 1/ε∞ of exact exchange, in one snapshot of PET-MAD's zero-point and 300 K vibrations. The channel's edges are HSE06's at r²SCAN's lattice, with the valence edge raised as spin–orbit coupling raises r²SCAN's. The code is our DFT code, but for the channel's lattice and spin–orbit shift and the glass's ε∞, which are VASP's.", "check_against_measurements": {"summary": "This method failed its check, against internal photoemission from one group on 12 channels and photoemission from seven groups on silicon. Between channels, a change in the insulator's conduction edge over the channel's valence edge was 0.68 eV off (root mean square), where 0.5 was allowed and predicting no change gives 0.70. A change of insulator was 0.69 eV off for electrons, against 0.64, and 0.87 for holes, against 0.92. Without silica, both were about twice as far off as predicting no change. Against internal photoemission, the conduction edges of insulators other than silica lay 0.5 eV too low on silicon, on average, and 0.5 eV too high on germanium. Barriers for holes were 0.7 eV too high on average, and Al₂O₃'s and HfO₂'s on silicon 0.9 to 2.3 eV too high. Nine of the alloy channels weren't compared, SiGe among them. The channel's gap, which the barrier for electrons subtracts, is unchecked, as are the density, the permittivity and the bonds.", "properties": {}}, "caveats": ["The potential feels no long-range field, and it sets where the ions near the interface end up, and so the interface's dipole. Melting eight pairs again in r²SCAN moved their mean barriers by up to 0.7 eV, and the standard errors leave that out.", "A stack has a gap if r²SCAN gives it over 0.3 eV at its one k-point. The others are averaged in, and the mean is unsound if they are the majority.", "By our own rule, a cell is partly crystallised if its cations' strongest Bragg peak is over half a perfect crystal's. Glassy ones have 0.15 to 0.4 of it, and some lie between.", "The hybrid's gaps of these glasses can miss those of real films by about 2 eV either way. Silica's is 9.9 eV against a measured 8.9 (Afanas'ev and Stesmans, 2000)."], "this_stack": {"electron_barrier_ev": 0.22, "hole_barrier_ev": 4.642, "r2scan_gap_at_one_k_point_ev": 0.368}, "mean_of_all_stacks": {"electron_barrier_ev": 0.747, "hole_barrier_ev": 4.116, "percent_with_a_gap": 80.0}, "partly_crystallised": false, "strongest_bragg_peak_of_the_cations": 0.191, "mean_atom_of_the_channel_faces": {"bonds_to_insulator_anions": 2.125, "bonds_to_insulator_cations": 0.0, "bonds_along_the_face": 0.0, "share_with_under_four_bonds": 0.0}, "largest_force_left_ev_angstrom": 0.178, "quench_ps": 14.4, "structure_from_learned_potential": {"lattice_angstrom": [[12.272, 0.0, 0.0], [0.0, 12.272, 0.0], [0.0, 0.0, 37.215]], "sites_fractional": [["Ga", 0.0442, 0.0315, 0.4095], ["Ga", 0.2554, 0.2324, 0.4105], ["Ga", 0.9447, 0.4722, 0.4163], ["Ga", 0.3143, 0.7505, 0.414], ["Ga", 0.4864, 0.9752, 0.4088], ["Ga", 0.7371, 0.2953, 0.4182], ["Ga", 0.528, 0.531, 0.412], ["Ga", 0.716, 0.7534, 0.4198], ["Sb", 0.1181, 0.3741, 0.377], ["Sb", 0.3752, 0.1141, 0.3677], ["Sb", 0.1394, 0.8638, 0.3762], ["Sb", 0.3825, 0.6141, 0.3662], ["Sb", 0.6215, 0.384, 0.3679], ["Sb", 0.8717, 0.135, 0.3777], ["Sb", 0.6334, 0.8789, 0.3686], ["Sb", 0.8594, 0.6271, 0.3747], ["Ga", 0.9995, 0.2505, 0.3328], ["Ga", 0.2447, 0.9922, 0.3294], ["Ga", 0.9969, 0.7445, 0.334], ["Ga", 0.2396, 0.4911, 0.331], ["Ga", 0.4978, 0.2483, 0.3297], ["Ga", 0.761, 0.0088, 0.3313], ["Ga", 0.5039, 0.753, 0.3292], ["Ga", 0.7546, 0.5049, 0.3291], ["Sb", 0.125, 0.125, 0.2885], ["Sb", 0.375, 0.375, 0.2885], ["Sb", 0.125, 0.625, 0.2885], ["Sb", 0.375, 0.875, 0.2885], ["Sb", 0.625, 0.125, 0.2885], ["Sb", 0.875, 0.375, 0.2885], ["Sb", 0.625, 0.625, 0.2885], ["Sb", 0.875, 0.875, 0.2885], ["Ga", 0.0, 0.0, 0.2473], ["Ga", 0.25, 0.25, 0.2473], ["Ga", 0.0, 0.5, 0.2473], ["Ga", 0.25, 0.75, 0.2473], ["Ga", 0.5, 0.0, 0.2473], ["Ga", 0.75, 0.25, 0.2473], ["Ga", 0.5, 0.5, 0.2473], ["Ga", 0.75, 0.75, 0.2473], ["Sb", 0.125, 0.375, 0.2061], ["Sb", 0.375, 0.125, 0.2061], ["Sb", 0.125, 0.875, 0.2061], ["Sb", 0.375, 0.625, 0.2061], ["Sb", 0.625, 0.375, 0.2061], ["Sb", 0.875, 0.125, 0.2061], ["Sb", 0.625, 0.875, 0.2061], ["Sb", 0.875, 0.625, 0.2061], ["Ga", 0.0, 0.25, 0.1649], ["Ga", 0.25, 0.0, 0.1649], ["Ga", 0.0, 0.75, 0.1649], ["Ga", 0.25, 0.5, 0.1649], ["Ga", 0.5, 0.25, 0.1649], ["Ga", 0.75, 0.0, 0.1649], ["Ga", 0.5, 0.75, 0.1649], ["Ga", 0.75, 0.5, 0.1649], ["Sb", 0.125, 0.125, 0.1237], ["Sb", 0.375, 0.375, 0.1237], ["Sb", 0.125, 0.625, 0.1237], ["Sb", 0.375, 0.875, 0.1237], ["Sb", 0.625, 0.125, 0.1237], ["Sb", 0.875, 0.375, 0.1237], ["Sb", 0.625, 0.625, 0.1237], ["Sb", 0.875, 0.875, 0.1237], ["Ga", 0.9965, 0.9993, 0.083], ["Ga", 0.2566, 0.2481, 0.0817], ["Ga", 0.0003, 0.4975, 0.0829], ["Ga", 0.2555, 0.7461, 0.0844], ["Ga", 0.4966, 0.0001, 0.0816], ["Ga", 0.742, 0.2561, 0.0811], ["Ga", 0.51, 0.485, 0.0807], ["Ga", 0.7485, 0.7493, 0.0805], ["Sb", 0.1291, 0.3786, 0.0425], ["Sb", 0.3837, 0.1305, 0.0387], ["Sb", 0.1242, 0.8656, 0.046], ["Sb", 0.3786, 0.6197, 0.045], ["Sb", 0.6425, 0.3835, 0.0349], ["Sb", 0.862, 0.1172, 0.0433], ["Sb", 0.6147, 0.8686, 0.0402], ["Sb", 0.8789, 0.6179, 0.0398], ["Ga", 0.0108, 0.2306, 0.0105], ["Ga", 0.217, 0.0227, 0.0118], ["Ga", 0.0352, 0.7206, 0.0026], ["Ga", 0.2366, 0.5252, 0.0033], ["Ga", 0.5533, 0.2222, 0.9969], ["Ga", 0.7237, 0.0065, 0.9999], ["Ga", 0.4811, 0.7471, 0.9991], ["Ga", 0.8227, 0.5312, 0.9774], ["O", 0.7726, 0.4223, 0.8415], ["Nb", 0.3079, 0.5259, 0.4729], ["O", 0.4228, 0.5543, 0.5532], ["O", 0.6507, 0.1991, 0.5484], ["Nb", 0.5625, 0.5368, 0.5371], ["Nb", 0.777, 0.0844, 0.8013], ["O", 0.8449, 0.9176, 0.5105], ["O", 0.6106, 0.281, 0.4497], ["O", 0.0502, 0.0748, 0.8443], ["O", 0.8826, 0.2609, 0.5572], ["O", 0.3567, 0.9029, 0.8148], ["Zr", 0.635, 0.1341, 0.8804], ["O", 0.2236, 0.6936, 0.6044], ["O", 0.31, 0.7997, 0.6689], ["O", 0.0925, 0.2512, 0.8925], ["Nb", 0.9278, 0.8701, 0.477], ["O", 0.147, 0.4614, 0.9242], ["Nb", 0.339, 0.4645, 0.9169], ["Nb", 0.4215, 0.0289, 0.4964], ["Nb", 0.3509, 0.197, 0.7775], ["O", 0.8461, 0.8031, 0.441], ["Nb", 0.1536, 0.1765, 0.8546], ["O", 0.3225, 0.4722, 0.9663], ["O", 0.1023, 0.1153, 0.9986], ["Zr", 0.4458, 0.5144, 0.6857], ["O", 0.5189, 0.3171, 0.598], ["Nb", 0.8457, 0.8006, 0.9394], ["O", 0.6341, 0.8354, 0.4581], ["O", 0.1389, 0.625, 0.9796], ["O", 0.3717, 0.526, 0.6369], ["Nb", 0.3817, 0.1897, 0.9243], ["Nb", 0.1017, 0.3873, 0.7828], ["O", 0.8801, 0.8743, 0.8931], ["O", 0.5651, 0.4107, 0.5132], ["O", 0.0121, 0.0414, 0.9134], ["O", 0.5599, 0.8042, 0.7899], ["Nb", 0.3215, 0.8948, 0.9429], ["Nb", 0.4817, 0.313, 0.4722], ["O", 0.2438, 0.4585, 0.5738], ["O", 0.4243, 0.7181, 0.598], ["O", 0.4855, 0.8676, 0.9371], ["O", 0.3569, 0.8289, 0.9863], ["O", 0.4616, 0.4678, 0.4533], ["O", 0.6888, 0.7762, 0.911], ["Nb", 0.8117, 0.3711, 0.7989], ["O", 0.106, 0.2815, 0.5653], ["O", 0.9816, 0.7855, 0.9613], ["O", 0.4284, 0.8419, 0.4266], ["O", 0.2606, 0.2399, 0.6434], ["Nb", 0.019, 0.3837, 0.93], ["O", 0.2796, 0.0424, 0.4914], ["Zr", 0.5944, 0.0803, 0.7235], ["O", 0.6444, 0.5145, 0.5814], ["O", 0.5702, 0.6571, 0.5065], ["O", 0.3689, 0.2646, 0.4433], ["O", 0.9571, 0.4271, 0.7963], ["O", 0.1004, 0.3408, 0.7395], ["O", 0.0112, 0.2529, 0.959], ["O", 0.5253, 0.9486, 0.8563], ["Nb", 0.3578, 0.5044, 0.7681], ["O", 0.4713, 0.0279, 0.5487], ["O", 0.2512, 0.221, 0.9491], ["O", 0.2764, 0.5903, 0.8959], ["O", 0.7468, 0.433, 0.9485], ["Nb", 0.423, 0.7834, 0.7902], ["O", 0.3906, 0.3513, 0.6925], ["O", 0.7886, 0.9085, 0.9676], ["Nb", 0.3247, 0.809, 0.6184], ["O", 0.7423, 0.3046, 0.617], ["O", 0.8748, 0.0903, 0.5927], ["O", 0.5085, 0.7235, 0.8833], ["O", 0.2741, 0.1846, 0.7341], ["O", 0.852, 0.2208, 0.7991], ["O", 0.4701, 0.1948, 0.5096], ["O", 0.5125, 0.4754, 0.7402], ["O", 0.5454, 0.6668, 0.9625], ["O", 0.7669, 0.4357, 0.7524], ["O", 0.4849, 0.5083, 0.9115], ["Nb", 0.321, 0.5762, 0.5933], ["Nb", 0.5128, 0.7642, 0.4699], ["Nb", 0.579, 0.635, 0.9147], ["O", 0.0036, 0.5447, 0.4546], ["Nb", 0.0412, 0.6045, 0.4983], ["O", 0.1588, 0.2747, 0.8129], ["O", 0.4764, 0.1331, 0.7635], ["O", 0.4647, 0.1378, 0.8779], ["O", 0.3391, 0.3297, 0.8946], ["Nb", 0.3333, 0.2159, 0.6858], ["O", 0.5265, 0.9286, 0.7156], ["O", 0.7991, 0.6605, 0.9534], ["O", 0.6913, 0.5527, 0.8904], ["O", 0.0472, 0.0819, 0.5303], ["O", 0.28, 0.9414, 0.5984], ["O", 0.723, 0.0505, 0.7561], ["O", 0.2625, 0.0466, 0.6668], ["Nb", 0.0957, 0.1385, 0.4808], ["O", 0.6444, 0.3201, 0.7914], ["O", 0.0342, 0.6546, 0.9005], ["O", 0.9063, 0.3948, 0.896], ["O", 0.6438, 0.1154, 0.9821], ["O", 0.3386, 0.3975, 0.5058], ["O", 0.4466, 0.8695, 0.4992], ["O", 0.6506, 0.0069, 0.9119], ["O", 0.1069, 0.1007, 0.606], ["O", 0.1537, 0.1305, 0.4298], ["Nb", 0.623, 0.4017, 0.6162], ["O", 0.4855, 0.2547, 0.9525], ["Nb", 0.9217, 0.0103, 0.8744], ["O", 0.2175, 0.7844, 0.9288], ["O", 0.0228, 0.7604, 0.4959], ["O", 0.2121, 0.4976, 0.7855], ["Nb", 0.1536, 0.6441, 0.9246], ["O", 0.6647, 0.2896, 0.8934], ["O", 0.3252, 0.5517, 0.7231], ["O", 0.2338, 0.4867, 0.4359], ["O", 0.5018, 0.6777, 0.6901], ["O", 0.8149, 0.1113, 0.8778], ["O", 0.2053, 0.985, 0.9616], ["O", 0.3736, 0.7952, 0.7419], ["O", 0.1958, 0.5724, 0.5058], ["O", 0.331, 0.9084, 0.8874], ["O", 0.5959, 0.6532, 0.4306], ["O", 0.2527, 0.1029, 0.8854], ["Nb", 0.2547, 0.0871, 0.6213], ["O", 0.9587, 0.5518, 0.5313], ["Nb", 0.2443, 0.3245, 0.5424], ["Nb", 0.0111, 0.1601, 0.5696], ["O", 0.4639, 0.1308, 0.6823], ["O", 0.3891, 0.0475, 0.9409], ["Nb", 0.628, 0.3714, 0.7465], ["O", 0.3789, 0.3472, 0.7819], ["O", 0.6538, 0.0533, 0.6735], ["O", 0.3393, 0.2294, 0.563], ["Zr", 0.1216, 0.126, 0.9427], ["Nb", 0.4431, 0.8144, 0.6964], ["O", 0.186, 0.2493, 0.5015], ["Nb", 0.3793, 0.0049, 0.8549], ["O", 0.8399, 0.3847, 0.4341], ["O", 0.4772, 0.8999, 0.6443], ["O", 0.6534, 0.1085, 0.8276], ["O", 0.4917, 0.0446, 0.4525], ["O", 0.9585, 0.4696, 0.9646], ["O", 0.3035, 0.1196, 0.8195], ["O", 0.0198, 0.991, 0.4588], ["O", 0.6163, 0.095, 0.6024], ["O", 0.5858, 0.453, 0.6617], ["O", 0.4022, 0.6222, 0.7959], ["O", 0.6265, 0.2492, 0.7188], ["Nb", 0.7695, 0.1945, 0.5808], ["Nb", 0.5778, 0.8768, 0.8998], ["O", 0.9833, 0.2154, 0.472], ["Nb", 0.4998, 0.1647, 0.5648], ["O", 0.362, 0.6723, 0.4588], ["Nb", 0.7499, 0.4143, 0.8989], ["Nb", 0.5366, 0.0423, 0.6422], ["O", 0.8644, 0.9807, 0.8214], ["O", 0.4171, 0.1138, 0.6123]]}, "structure_after_r2scan": {"lattice_angstrom": [[12.272, 0.0, 0.0], [0.0, 12.272, 0.0], [0.0, 0.0, 37.215]], "sites_fractional": [["Ga", 0.0438, 0.0319, 0.4082], ["Ga", 0.2557, 0.2367, 0.4082], ["Ga", 0.9486, 0.4722, 0.4175], ["Ga", 0.3112, 0.7589, 0.4115], ["Ga", 0.4869, 0.9837, 0.4061], ["Ga", 0.7428, 0.2957, 0.416], ["Ga", 0.5261, 0.5378, 0.4092], ["Ga", 0.7211, 0.757, 0.4154], ["Sb", 0.1163, 0.3769, 0.3775], ["Sb", 0.3744, 0.1185, 0.366], ["Sb", 0.139, 0.8659, 0.3759], ["Sb", 0.3791, 0.6191, 0.3652], ["Sb", 0.6225, 0.3879, 0.3678], ["Sb", 0.8729, 0.1362, 0.3779], ["Sb", 0.6332, 0.8844, 0.3669], ["Sb", 0.862, 0.6256, 0.3752], ["Ga", 0.0009, 0.2524, 0.3324], ["Ga", 0.2451, 0.9927, 0.3285], ["Ga", 0.9964, 0.7444, 0.3333], ["Ga", 0.2392, 0.4914, 0.3306], ["Ga", 0.5006, 0.2514, 0.329], ["Ga", 0.7629, 0.0115, 0.3301], ["Ga", 0.5046, 0.7547, 0.3284], ["Ga", 0.7557, 0.5063, 0.3285], ["Sb", 0.125, 0.125, 0.2885], ["Sb", 0.375, 0.375, 0.2885], ["Sb", 0.125, 0.625, 0.2885], ["Sb", 0.375, 0.875, 0.2885], ["Sb", 0.625, 0.125, 0.2885], ["Sb", 0.875, 0.375, 0.2885], ["Sb", 0.625, 0.625, 0.2885], ["Sb", 0.875, 0.875, 0.2885], ["Ga", 0.0, 0.0, 0.2473], ["Ga", 0.25, 0.25, 0.2473], ["Ga", 0.0, 0.5, 0.2473], ["Ga", 0.25, 0.75, 0.2473], ["Ga", 0.5, 0.0, 0.2473], ["Ga", 0.75, 0.25, 0.2473], ["Ga", 0.5, 0.5, 0.2473], ["Ga", 0.75, 0.75, 0.2473], ["Sb", 0.125, 0.375, 0.2061], ["Sb", 0.375, 0.125, 0.2061], ["Sb", 0.125, 0.875, 0.2061], ["Sb", 0.375, 0.625, 0.2061], ["Sb", 0.625, 0.375, 0.2061], ["Sb", 0.875, 0.125, 0.2061], ["Sb", 0.625, 0.875, 0.2061], ["Sb", 0.875, 0.625, 0.2061], ["Ga", 0.0, 0.25, 0.1649], ["Ga", 0.25, 0.0, 0.1649], ["Ga", 0.0, 0.75, 0.1649], ["Ga", 0.25, 0.5, 0.1649], ["Ga", 0.5, 0.25, 0.1649], ["Ga", 0.75, 0.0, 0.1649], ["Ga", 0.5, 0.75, 0.1649], ["Ga", 0.75, 0.5, 0.1649], ["Sb", 0.125, 0.125, 0.1237], ["Sb", 0.375, 0.375, 0.1237], ["Sb", 0.125, 0.625, 0.1237], ["Sb", 0.375, 0.875, 0.1237], ["Sb", 0.625, 0.125, 0.1237], ["Sb", 0.875, 0.375, 0.1237], ["Sb", 0.625, 0.625, 0.1237], ["Sb", 0.875, 0.875, 0.1237], ["Ga", 0.996, 0.9991, 0.0828], ["Ga", 0.2559, 0.2506, 0.0818], ["Ga", 0.9978, 0.5004, 0.0824], ["Ga", 0.2539, 0.7475, 0.0842], ["Ga", 0.4959, 0.0018, 0.082], ["Ga", 0.7424, 0.2574, 0.0815], ["Ga", 0.5081, 0.4888, 0.0808], ["Ga", 0.7497, 0.7509, 0.0812], ["Sb", 0.1323, 0.3862, 0.0416], ["Sb", 0.385, 0.1342, 0.0386], ["Sb", 0.1238, 0.8668, 0.0442], ["Sb", 0.3811, 0.6259, 0.0438], ["Sb", 0.6419, 0.3877, 0.0348], ["Sb", 0.8619, 0.1196, 0.043], ["Sb", 0.6204, 0.8752, 0.0407], ["Sb", 0.8772, 0.6246, 0.0386], ["Ga", 0.012, 0.2363, 0.013], ["Ga", 0.2217, 0.0239, 0.0121], ["Ga", 0.0343, 0.7227, 0.0006], ["Ga", 0.2385, 0.5348, 0.0018], ["Ga", 0.5494, 0.2283, 0.9977], ["Ga", 0.7205, 0.0176, 0.9992], ["Ga", 0.4891, 0.7572, 0.0005], ["Ga", 0.8038, 0.542, 0.9771], ["O", 0.7855, 0.4271, 0.8366], ["Nb", 0.3087, 0.5365, 0.4719], ["O", 0.4233, 0.5691, 0.5481], ["O", 0.6621, 0.2161, 0.5419], ["Nb", 0.5653, 0.5489, 0.5324], ["Nb", 0.8003, 0.0972, 0.7969], ["O", 0.8394, 0.9334, 0.5083], ["O", 0.6106, 0.2848, 0.4475], ["O", 0.0497, 0.0919, 0.8419], ["O", 0.8943, 0.2575, 0.5471], ["O", 0.3715, 0.9008, 0.8146], ["Zr", 0.645, 0.1345, 0.8753], ["O", 0.236, 0.7025, 0.6007], ["O", 0.3356, 0.8169, 0.6636], ["O", 0.0925, 0.2577, 0.8957], ["Nb", 0.9244, 0.8771, 0.4765], ["O", 0.1276, 0.4775, 0.9234], ["Nb", 0.3762, 0.4746, 0.9159], ["Nb", 0.4262, 0.0297, 0.4942], ["Nb", 0.3936, 0.2059, 0.7684], ["O", 0.8448, 0.8112, 0.4402], ["Nb", 0.1515, 0.1901, 0.8568], ["O", 0.3225, 0.4954, 0.9618], ["O", 0.1058, 0.1205, 0.0003], ["Zr", 0.4731, 0.5262, 0.6807], ["O", 0.5332, 0.3282, 0.5933], ["Nb", 0.8384, 0.8153, 0.9372], ["O", 0.6336, 0.8474, 0.4539], ["O", 0.1435, 0.6356, 0.9775], ["O", 0.3934, 0.5384, 0.6324], ["Nb", 0.3926, 0.2003, 0.9231], ["Nb", 0.1286, 0.3992, 0.7847], ["O", 0.8882, 0.8828, 0.8925], ["O", 0.5658, 0.4205, 0.5102], ["O", 0.0275, 0.0474, 0.9108], ["O", 0.5763, 0.8289, 0.7852], ["Nb", 0.3376, 0.9053, 0.9453], ["Nb", 0.4831, 0.3213, 0.4691], ["O", 0.2553, 0.4609, 0.5741], ["O", 0.4392, 0.7318, 0.5945], ["O", 0.5024, 0.8805, 0.9424], ["O", 0.3662, 0.8491, 0.9901], ["O", 0.4608, 0.4747, 0.4514], ["O", 0.6924, 0.8012, 0.9088], ["Nb", 0.8366, 0.3833, 0.7951], ["O", 0.1086, 0.2965, 0.5615], ["O", 0.9652, 0.7764, 0.9603], ["O", 0.4277, 0.8496, 0.4235], ["O", 0.2928, 0.2573, 0.6372], ["Nb", 0.0085, 0.3939, 0.9318], ["O", 0.2834, 0.0423, 0.49], ["Zr", 0.6376, 0.0929, 0.715], ["O", 0.6502, 0.5298, 0.5762], ["O", 0.5754, 0.6655, 0.5019], ["O", 0.3695, 0.2707, 0.4414], ["O", 0.9829, 0.4415, 0.7953], ["O", 0.1265, 0.3375, 0.7437], ["O", 0.0125, 0.2625, 0.9614], ["O", 0.5477, 0.9758, 0.8503], ["Nb", 0.3874, 0.5131, 0.7631], ["O", 0.4936, 0.0356, 0.5443], ["O", 0.2538, 0.2194, 0.9446], ["O", 0.2942, 0.5807, 0.8924], ["O", 0.7307, 0.4473, 0.9446], ["Nb", 0.4413, 0.7977, 0.7842], ["O", 0.425, 0.3606, 0.6862], ["O", 0.7906, 0.9238, 0.9657], ["Nb", 0.3368, 0.8186, 0.6131], ["O", 0.7615, 0.3215, 0.6081], ["O", 0.8933, 0.1101, 0.5924], ["O", 0.5242, 0.732, 0.8867], ["O", 0.3109, 0.1934, 0.7259], ["O", 0.8776, 0.2332, 0.7958], ["O", 0.4685, 0.2063, 0.5084], ["O", 0.5425, 0.4853, 0.734], ["O", 0.5521, 0.6752, 0.9634], ["O", 0.799, 0.4502, 0.7475], ["O", 0.5197, 0.5169, 0.9124], ["Nb", 0.3295, 0.581, 0.5896], ["Nb", 0.5155, 0.7727, 0.4648], ["Nb", 0.6155, 0.6524, 0.9183], ["O", 0.0016, 0.5476, 0.4565], ["Nb", 0.042, 0.6104, 0.4994], ["O", 0.1752, 0.2904, 0.8181], ["O", 0.5212, 0.1508, 0.7527], ["O", 0.4735, 0.1484, 0.8772], ["O", 0.3551, 0.3403, 0.8941], ["Nb", 0.3695, 0.2243, 0.678], ["O", 0.5611, 0.9418, 0.7087], ["O", 0.7719, 0.6667, 0.9477], ["O", 0.7045, 0.5655, 0.884], ["O", 0.0568, 0.0819, 0.529], ["O", 0.303, 0.9562, 0.5931], ["O", 0.7573, 0.0611, 0.7505], ["O", 0.3008, 0.066, 0.6589], ["Nb", 0.1059, 0.135, 0.4782], ["O", 0.6724, 0.328, 0.7828], ["O", 0.0716, 0.6851, 0.8966], ["O", 0.897, 0.3957, 0.8967], ["O", 0.6409, 0.1256, 0.9805], ["O", 0.3377, 0.4044, 0.5055], ["O", 0.4485, 0.8737, 0.4969], ["O", 0.6507, 0.0121, 0.9087], ["O", 0.1324, 0.1156, 0.6016], ["O", 0.1586, 0.128, 0.4275], ["Nb", 0.6393, 0.4146, 0.6099], ["O", 0.4831, 0.2736, 0.9534], ["Nb", 0.9302, 0.0186, 0.8733], ["O", 0.2595, 0.7808, 0.9282], ["O", 0.0093, 0.764, 0.4981], ["O", 0.2431, 0.5057, 0.7819], ["Nb", 0.178, 0.6452, 0.9228], ["O", 0.6641, 0.2944, 0.8874], ["O", 0.35, 0.5554, 0.718], ["O", 0.2314, 0.4938, 0.4362], ["O", 0.5249, 0.6914, 0.6858], ["O", 0.8241, 0.118, 0.8787], ["O", 0.2124, 0.9913, 0.9605], ["O", 0.3976, 0.8197, 0.7358], ["O", 0.1984, 0.5857, 0.505], ["O", 0.3841, 0.9229, 0.8888], ["O", 0.5949, 0.6618, 0.4276], ["O", 0.2669, 0.1055, 0.8742], ["Nb", 0.2832, 0.1054, 0.6128], ["O", 0.9725, 0.5506, 0.5344], ["Nb", 0.2511, 0.3239, 0.5401], ["Nb", 0.0248, 0.1666, 0.5669], ["O", 0.5051, 0.1438, 0.6742], ["O", 0.3986, 0.0607, 0.9412], ["Nb", 0.6638, 0.3839, 0.7384], ["O", 0.4101, 0.3574, 0.7763], ["O", 0.6917, 0.0583, 0.6652], ["O", 0.336, 0.2208, 0.5639], ["Zr", 0.1197, 0.1345, 0.9458], ["Nb", 0.4718, 0.831, 0.6904], ["O", 0.1995, 0.2436, 0.5007], ["Nb", 0.3994, 0.0185, 0.8499], ["O", 0.8409, 0.3862, 0.4343], ["O", 0.5079, 0.9099, 0.6393], ["O", 0.6761, 0.1266, 0.8215], ["O", 0.4945, 0.0514, 0.4508], ["O", 0.9408, 0.4794, 0.9647], ["O", 0.3562, 0.1227, 0.8079], ["O", 0.0228, 0.9928, 0.4581], ["O", 0.6471, 0.1008, 0.5945], ["O", 0.6118, 0.466, 0.6561], ["O", 0.4323, 0.636, 0.7884], ["O", 0.673, 0.2623, 0.71], ["Nb", 0.7833, 0.2052, 0.5742], ["Nb", 0.5622, 0.8874, 0.8977], ["O", 0.9988, 0.2198, 0.4706], ["Nb", 0.5165, 0.1745, 0.5588], ["O", 0.3618, 0.6791, 0.4559], ["Nb", 0.7434, 0.4232, 0.8958], ["Nb", 0.5706, 0.0494, 0.6351], ["O", 0.875, 0.9905, 0.8203], ["O", 0.45, 0.1237, 0.6073]]}, "definitions": "The barrier for holes is the channel's valence edge less the insulator's, and that for electrons is the insulator's conduction edge less the channel's. By our own rule, the glass's valence edge passes over one filled level for every 20 anions, which in oxides usually puts it 0.2 to 0.7 eV under the highest, and with nitrogen can put it further. Its conduction edge passes over up to as many empty levels that are spread over fewer than ten atoms.", "run_times": ["r²SCAN and HSE06 on the channel's crystal in our DFT code (8 atoms): 64 s on 16 vCPUs (AMD EPYC).", "melt, quench and vibrations of the glass with PET-MAD, 6 runs (100 atoms): 1,898 to 2,114 s each on 4 vCPUs (AMD EPYC).", "r²SCAN relaxation of the glass in our DFT code, 6 runs (100 atoms): 199 to 458 s each on 16 vCPUs (AMD EPYC).", "levels of the glass in our DFT code, once with HSE06 and twice with dielectric-dependent PBE0, 6 runs (100 atoms): 321 to 491 s each on 16 vCPUs (AMD EPYC, Intel Xeon).", "melt and quench of the insulator on the channel with PET-MAD, 10 runs (245 atoms): 671 to 1,405 s each on 16 vCPUs (AMD EPYC, Intel Xeon).", "r²SCAN relaxation of the stack in our DFT code, 10 runs (245 atoms): 485 to 828 s each on 16 vCPUs (AMD EPYC, Intel Xeon)."]}